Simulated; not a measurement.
{"formula": "DyNiBi", "space_group": "F-43m", "property": "quasiparticle band gap", "method": {"name": "G₀W₀ from r²SCAN with our DFT code's correction for the incomplete basis, without phonons or spin–orbit coupling, but for the values that name the coupling", "program": "Our DFT code, with the basis correction from", "known_error": "In our tests on 9 compounds of Fe, Co or Ni, G₀W₀ from r²SCAN with the basis correction and the self-energy's diagonal alone missed 9 measured band gaps by 0.3 eV on average (by 35% in the median) and by 0.4 at worst, and was too wide in 8 and too narrow in 1. Spin–orbit coupling was included in 7 of those tests. We have no test on a narrow gap among heavy atoms without spin–orbit coupling. In our tests on nine simple compounds of Tl, Pb or Bi, with an extrapolated basis, G₀W₀ from r²SCAN was 0.7 eV too wide on average without that coupling."}, "notes": ["If the gap lies between d levels of Ni, it is among the least sure in GW, and can change by over 0.5 eV with the functional that GW starts from.", "Spin–orbit coupling on Bi can narrow the gap by tenths of an eV or more where its p or d states form a band edge, above all a degenerate one.", "The remaining notes are on the crystal's structure and ground state.", "Dy is calculated as trivalent, with its 4f electrons held in the core, so their moment and levels are left out. Its PAW file is pslibrary's, regenerated with an added f projector that was set by agreement with VASP.", "The ground state's values with spin–orbit coupling are our DFT code's without it, plus the changes that VASP finds in r²SCAN, since our DFT code can't add it with our PAW files that hold 4f electrons in the core."], "caution": "Some of these results are doubtful; see the notes after them.", "values": {"band_gap_eV": 0.47, "gap_type": "indirect", "valence_top_at": "Γ", "conduction_bottom_at": "X", "least_direct_gap_eV": 0.97, "least_direct_gap_at": "Γ", "numerical_error_eV": 0.25, "quasiparticle_weight_at_valence_top": 0.77, "quasiparticle_weight_at_conduction_bottom": 0.71, "gap_between_the_same_states_in_r²SCAN_eV": 0.31, "gap_between_the_same_states_with_bare_exchange_eV": 1.6, "band_gap_with_spin_orbit_eV": 0.42, "least_direct_gap_with_spin_orbit_eV": 0.94}, "structure": {"cell": {"a": 6.428}, "sites": [["Dy", "4a", 0, 0, 0], ["Ni", "4c", 0.25, 0.25, 0.25], ["Bi", "4b", 0.5, 0.5, 0.5]], "relaxed_in": "r²SCAN", "starting_structure": "a calculated one from the Materials Project"}, "ground_state": {"method": "r²SCAN", "program": "our DFT code", "energy_above_hull_meV_per_atom": 0, "band_gap_eV": 0.32, "band_gap_with_spin_orbit_eV": 0.26, "magnetic_order_without_4f_moments": "none"}, "notes_on_the_results": {"notes": ["On 216 k-points, with the screening and the empty bands cut off at 100 eV, G₀W₀'s gap is an unconverged 0.81 eV between the final edge states. Extrapolating the mesh, from 64 and 216 points, changes that by +0.03 eV. Our DFT code's own correction for the incomplete basis, taken from two further runs on that finer mesh, one without it and one with it and with the program's own choice of bands and screening cutoff, changes it by −0.36 eV. The numerical error is about ±0.25 eV, mostly from the basis. The basis's share of that error isn't measured for this crystal, but is taken as 40% of the correction, and at least 0.25 eV.", "The compact d levels of Ni converge very slowly with the basis in GW, so where they form a band edge, the gap rests on our DFT code's correction for that basis, and may be off by a few tenths of an eV.", "The 4f electrons of Dy are held in the core, so this is the gap between the other bands, and any 4f level inside it is missed.", "The gap with spin–orbit coupling is G₀W₀'s, less the 0.05 eV that the coupling takes from the gap in VASP's r²SCAN on this structure. That is only an estimate, and may be too wide, since VASP's band edges weren't searched for. The least direct gap with it is estimated in the same way. The coupling can't be added in our DFT code, since our PAW files with 4f electrons in the core are only scalar-relativistic.", "The coupling changes the ground state's gap by at most a third, and on average narrows its direct gaps by under a third of the least one, so the bands are taken not to be inverted by it.", "As is usual, this G₀W₀ takes only the self-energy's diagonal, and linearises the quasiparticle equation. The weights Z are from the runs without the basis correction.", "Our DFT code gives the quasiparticle levels and their correction for the basis, and our own scripts extrapolate them in k-points and interpolate them onto a denser mesh of k-points.", "The remaining notes are on the crystal's structure and ground state.", "The ground state's band edges weren't searched for again with spin–orbit coupling, so its gap with that may be too wide."]}, "run_times": {"this_property": ["Our DFT code, G₀W₀@r²SCAN quasiparticle energies with their ground state, 2 runs (3 atoms, 173 bands, 100 eV screening cutoff): 10 s (4×4×4 k-mesh) and 30 s (6×6×6 k-mesh) on 4 vCPUs (Intel Xeon).", "Our DFT code, r²SCAN single point with band energies (3 atoms, 7×7×7 k-mesh, bands at 13 k-points): 7 s on 4 vCPUs (Intel Xeon).", "Our DFT code, G₀W₀@r²SCAN quasiparticle energies without the basis correction, with their ground state (3 atoms, 6×6×6 k-mesh, 173 bands, 100 eV screening cutoff): 18 s on 4 vCPUs (Intel Xeon).", "Our DFT code, G₀W₀@r²SCAN quasiparticle energies with the basis correction, with their ground state (3 atoms, 6×6×6 k-mesh, 122 bands, 100 eV screening cutoff): 18 s on 4 vCPUs (Intel Xeon).", "Together these used 5.5 vCPU-minutes."]}}